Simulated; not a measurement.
{"formula": "Tm2S3", "space_group": "Ia-3", "property": "relaxed structure and ground state", "method": {"name": "BEEF-vdW", "program": "VASP 6.6.1", "in_general": "The crystal is relaxed with density functional theory in VASP, a plane-wave PAW code, using BEEF-vdW, a nonlocal van der Waals functional that was trained on molecules, solids and surfaces, with spin. DFT starts from a learned potential's guess (PET-MAD or PET-OMat) where that lies near the starting structure, and from the starting structure too where the guess goes far. A few collinear magnetic orders are tried wherever a moment survives, and the relaxation keeps the starting symmetry unless such an order lowers it. All this is at 0 K, for perfectly ordered crystals, without zero-point energy, spin–orbit coupling or a Hubbard U. VASP gives the energies, forces and stresses, and our own optimiser moves the atoms and the cell, with the stress corrected for the finite cutoff.", "caveats": ["Tm's empty 4f level may really lie below the conduction band, and narrow the gap.", "Holding 4f in the core can leave false steps in formation energy against La and Lu, which keep it in the valence. We haven't measured them in BEEF-vdW. A frozen 4f shell overstates the lanthanides' contraction. In our r²SCAN tests against measured cells, insulators' volumes were typically 2% too large with Pr or Nd and 1 to 2% too small with Dy to Tm, against 0.5% too large with Y, La or Lu.", "Our PAW files hold the 4f electrons of Tm in the core, as those of a trivalent ion, so its 4f moments and levels are left out unless a method treats that shell by name."]}, "notes": ["Tm is calculated as trivalent, with its 4f electrons held in the core, so their moment and levels are left out."], "values": {"volume_Å3_per_atom": 24.91, "density_g_per_cm3": 5.79, "formation_energy_eV_per_atom": -2.124, "band_gap_eV": 2.45, "least_direct_gap_eV": 2.45, "magnetic_order_without_4f_moments": "none"}, "structure": {"cell": {"a": 12.585}, "sites": [["Tm", "8a", 0, 0, 0], ["Tm", "24d", 0.2977, 0, 0.25], ["S", "48e", 0.0896, 0.1432, 0.6334]], "relaxed_in": "BEEF-vdW", "starting_structure": "a measured one from the Crystallography Open Database", "before_relaxation": {"space_group": "Ia-3", "cell": {"a": 12.489}, "sites": [["Tm", "8a", 0, 0, 0], ["Tm", "24d", 0.2978, 0, 0.25], ["S", "48e", 0.0891, 0.1438, 0.6334]]}}, "measured": ["Measured at an unlisted temperature: a = 12.489 Å (Zhurnal Neorganicheskoi Khimii 35, 869, 1990; COD 1537163). The relaxed volume is 2.3% larger. In the measured cell, the relaxed fractional coordinates put every atom within 0.01 Å of its measured place."], "notes_on_the_results": {"notes": ["Relaxed Tm₂S₃: space group Ia-3, 40 atoms in the primitive cell, 24.91 Å³ per atom, 5.79 g/cm³", "Neighbours: Tm1 has 6 S at 2.71 Å [TmS₆ octahedron, angles 83 to 97°]. Tm2 has 6 S (2 at 2.71, 2 at 2.72 and 2 at 2.73 Å). S has 4 Tm (2 at 2.71, 1 at 2.72 and 1 at 2.73 Å).", "Formation energy: −2.124 eV per atom, from hcp Tm (space group P6_3/mmc) and orthorhombic S₈ (space group Fddd).", "Holding 4f in the core can leave false steps in formation energy against La and Lu, which keep it in the valence. We haven't measured them in BEEF-vdW. A frozen 4f shell overstates the lanthanides' contraction. In our r²SCAN tests against measured cells, insulators' volumes were typically 2% too large with Pr or Nd and 1 to 2% too small with Dy to Tm, against 0.5% too large with Y, La or Lu. Tm's empty 4f level may really lie below the conduction band, and narrow the gap.", "Magnetism: no moments survive from a start with parallel spins. Tm's 4f moment is left out, since its 4f electrons are held in the core.", "Band gap (BEEF-vdW): 2.45 eV, direct, at Γ."]}, "run_times": {"this_calculation": ["The learned potential PET-OMat, first guess at the structure, which DFT may not use (40 atoms): 7 s on 4 vCPUs (Intel Xeon).", "VASP, BEEF-vdW single point, 2 runs (40 atoms): 2.1 min (2×2×2 k-mesh, spin-polarised, light settings) and 2.7 min (3×3×3 k-mesh) on 32 vCPUs.", "The learned potential PET-OMat, finite-difference Hessian to precondition DFT's relaxation (40 atoms): 9 s on 4 vCPUs (Intel Xeon).", "VASP, BEEF-vdW relaxation (40 atoms, 2×2×2 k-mesh, 3 steps): 4.7 min on 32 vCPUs (Intel Xeon).", "VASP, BEEF-vdW single point with band energies (40 atoms, 3×3×3 k-mesh, bands at 10 k-points): 5.4 min on 32 vCPUs (AMD EPYC).", "Together these used 8.0 vCPU-hours."]}}